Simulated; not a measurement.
{"formula": "Ti3TaAl2", "space_group": "P-3m1", "property": "electric field gradients and quadrupole couplings", "method": {"name": "r²SCAN", "program": "dft", "known_error": "In our tests on 74 crystals, 83 quadrupole couplings of various elements lay typically 10% from the measured ones, and within 25% four times in five, though small ones can be far off."}, "notes": ["The gradients are for atoms at rest. Vzz is the tensor's principal value of largest size. A coupling is the size of eQVzz/h, for the isotope's tabulated quadrupole moment Q (Stone, IAEA, INDC(NDS)-0833, 2021). A site's number counts its element's sites in the structure's order.", "Spin–orbit coupling is left out, which can move the gradients at and beside Ta. In our tests it moved some heavy elements' by next to nothing, and Bi's in Bi₂Se₃ by over half."], "caution": "Some of these results are doubtful; see the notes after them.", "structure": {"cell": {"a": 4.566, "c": 5.474}, "sites": [["Ti", "1a", 0, 0, 0], ["Ti", "2d", "1/3", "2/3", 0.2686], ["Ta", "1b", 0, 0, 0.5], ["Al", "2d", "1/3", "2/3", 0.7626]], "relaxed_in": "r²SCAN", "starting_structure": "a guess, made by putting other elements into another crystal's structure, and relaxing or resizing it with learned potentials"}, "values": {"sites": {"Ti1": {"Vzz_1e21_V_per_m2": -1.55, "asymmetry": 0.0, "isotope": "49Ti", "quadrupole_coupling_size_MHz": 9.27, "highest_NQR_line_MHz": 1.99}, "Ti2": {"Vzz_1e21_V_per_m2": 3.18, "asymmetry": 0.0, "isotope": "49Ti", "quadrupole_coupling_size_MHz": 19.0, "highest_NQR_line_MHz": 4.07}, "Ta": {"Vzz_1e21_V_per_m2": 7.1, "asymmetry": 0.0, "isotope": "181Ta", "quadrupole_coupling_size_MHz": 544, "highest_NQR_line_MHz": 117}, "Al": {"Vzz_1e21_V_per_m2": 0.73, "asymmetry": 0.0, "Vzz_axis": "along c (towards a neighbouring Ti)", "isotope": "27Al", "quadrupole_coupling_size_MHz": 2.58, "highest_NQR_line_MHz": 0.773}}}, "ground_state": {"method": "r²SCAN", "program": "dft", "energy_above_hull_meV_per_atom": 5, "magnetic_order": "none"}, "notes_on_the_results": {"notes": ["By Löwdin's projections, Al's p orbital along the axis of Vzz holds 0.87 electrons, and the two across it 0.92 each on average. These counts move charge from anions to cations, so they compare only between sites with like neighbours, and to about 0.03 electron. In our tests an imbalance of under 0.2 electron followed the gradient poorly.", "At Ti1, Ti2 and Ta, a coarser mesh of k-points may change the gradient by up to a quarter, or by 0.04 × 10²¹ V/m² where it is small."]}, "run_times": {"this_property": ["r²SCAN single point with electric field gradients (6 atoms, 3,888 k-points): 9 s on 16 vCPUs (AMD EPYC).", "r²SCAN single point with electric field gradients (6 atoms, 2,304 k-points): 16 s on 4 vCPUs (AMD EPYC).", "r²SCAN single point (6 atoms, 972 k-points): 11 s on 4 vCPUs (AMD EPYC).", "Together these used 4.2 vCPU-minutes."]}}